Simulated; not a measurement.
{"formula": "ThNiIn", "space_group": "P-62m", "property": "electric field gradients and quadrupole couplings", "method": {"name": "r²SCAN", "program": "our DFT code", "known_error": "In our tests on 74 crystals, 83 quadrupole couplings of various elements lay typically 10% from the measured ones, and within 25% four times in five, though small ones can be far off."}, "notes": ["The gradients are for atoms at rest. Vzz is the tensor's principal value of largest size. A coupling is the size of eQVzz/h, for the isotope's tabulated quadrupole moment Q (Stone, IAEA, INDC(NDS)-0833, 2021). A site's number counts its element's sites in the structure's order.", "Spin–orbit coupling is left out, which can move the gradients at and beside Th and In. In our tests it moved some heavy elements' by next to nothing, and Bi's in Bi₂Se₃ by over half.", "We haven't compared a gradient at Th with measurement, so the known error doesn't cover it."], "caution": "Some of these results are doubtful; see the notes after them.", "structure": {"cell": {"a": 7.325, "c": 4.15}, "sites": [["Th", "3f", 0.4182, 0, 0], ["Ni", "1a", 0, 0, 0], ["Ni", "2d", "1/3", "2/3", 0.5], ["In", "3g", 0.7577, 0, 0.5]], "relaxed_in": "r²SCAN", "starting_structure": "a calculated one from the Materials Project"}, "values": {"sites": {"Th": {"Vzz_1e21_V_per_m2": -17.1, "asymmetry": 0.9, "isotope": "229Th", "quadrupole_coupling_size_MHz": 1288, "highest_NQR_line_MHz": 347}, "Ni1": {"Vzz_1e21_V_per_m2": 0.12, "asymmetry": 0.0, "isotope": "61Ni", "quadrupole_coupling_size_MHz": 0.454, "highest_NQR_line_MHz": 0.227}, "Ni2": {"Vzz_1e21_V_per_m2": 7.24, "asymmetry": 0.0, "isotope": "61Ni", "quadrupole_coupling_size_MHz": 28.4, "highest_NQR_line_MHz": 14.2}, "In": {"Vzz_1e21_V_per_m2": 5.94, "asymmetry": 0.48, "Vzz_axis": "at right angles to c", "isotope": "115In", "quadrupole_coupling_size_MHz": 111, "highest_NQR_line_MHz": 18.1}}}, "ground_state": {"method": "r²SCAN", "program": "our DFT code", "energy_above_hull_meV_per_atom": 0, "magnetic_order": "none"}, "notes_on_the_results": {"notes": ["By Löwdin's projections, In's p orbital along the axis of Vzz holds 0.75 electrons, and the two across it 0.84 each on average. These counts move charge from anions to cations, so they compare only between sites with like neighbours, and to about 0.03 electron. In our tests an imbalance of under 0.2 electron followed the gradient poorly.", "The gradient at Ni1 and Ni2 is less sure than the known error says. In our repeats of gradients over 0.3 × 10²¹ V/m² that passed our other checks, our DFT code's and VASP's sizes differed by over a quarter at 17 of 48 sites of Ni and 12 of 44 of Ir, against 4% of all others.", "At Th, Ni1 and Ni2, a coarser mesh of k-points may change the gradient by up to a quarter, or by 0.04 × 10²¹ V/m² where it is small.", "Where the asymmetry is near 1, Vzz's sign and axis say little."]}, "run_times": {"this_property": ["Our DFT code, r²SCAN single point with electric field gradients (9 atoms, 2,420 k-points): 26 s on 16 vCPUs (AMD EPYC).", "Our DFT code, r²SCAN single point with electric field gradients (9 atoms, 1,215 k-points): 50 s on 4 vCPUs (AMD EPYC).", "Our DFT code, r²SCAN single point (9 atoms, 588 k-points): 43 s on 4 vCPUs (AMD EPYC).", "Together these used 13 vCPU-minutes."]}}